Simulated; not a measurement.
{"formula": "Bi3Al5O12", "space_group": "Ia-3d", "property": "point defect", "of": {"defect": "interstitial Bi"}, "method": {"name": "HSE06 supercell at one k-point, with the atoms held where r²SCAN left them after a search in PBEsol, and corrected for its size", "program": "VASP 6.6.1, with our DFT code for the band gap and the permittivities, and pydefect 0.10.1 for the correction"}, "notes": ["Each charge's spin was chosen at a k-point that splits degenerate levels, and in PBEsol unless another came close there, so a higher one may be the true one. Only its likeliest places were calculated, so a lower one may have been missed. Only the nearest neighbours are listed, so longer bonds may be left out.", "In such a compound of Bi, HSE06's gap may be too wide as well as too narrow, and the levels' depths err with it.", "The remaining notes are on the crystal's structure and ground state.", "With spin–orbit coupling a gap in r²SCAN is usually too narrow, so it needn't be nearer the real one than the gap without."], "caution": "Some of these results are doubtful; see the notes after them.", "values": {"host_band_gap_eV": 4.36, "stable_charges": null, "transition_levels": [{"charges": "+4/+3", "above_valence_band_eV": 0.14, "below_conduction_band_eV": 4.22}, {"charges": "+3/+1", "above_valence_band_eV": 2.81, "below_conduction_band_eV": 1.56}, {"charges": "+1/-1", "above_valence_band_eV": 2.85, "below_conduction_band_eV": 1.51}, {"charges": "-1/-3", "above_valence_band_eV": 3.04, "below_conduction_band_eV": 1.33}]}, "structure": {"cell": {"a": 12.269}, "sites": [["Bi", "24c", 0.125, 0, 0.25], ["Al", "16a", 0, 0, 0], ["Al", "24d", 0.375, 0, 0.25], ["O", "96h", 0.0343, 0.0464, 0.6468]], "relaxed_in": "r²SCAN", "starting_structure": "a calculated one from the Alexandria database"}, "ground_state": {"method": "r²SCAN", "program": "our DFT code", "energy_above_hull_meV_per_atom": 59, "magnetic_order": "none"}, "notes_on_the_results": {"notes": ["Charges from +5 to −3 were calculated, in a supercell of 80 atoms whose images lie 10.6 Å apart. There, at one mean-value k-point, away from Γ, VASP relaxed 29 defect structures with PBEsol, and then, with r²SCAN, the best at each charge that the defect held. A relaxation stops, often at its first step in the second functional, once it is predicted to gain under 4 meV more in the first or 8 meV in the second, and that gain is counted. One that runs out of steps may have up to 50 meV left. The size correction (after Kumagai and Oba) uses a static permittivity of 35.", "VASP then ran HSE06 on eight of the defect's structures and on the perfect cell, with the atoms held. Those are the states that were stable in r²SCAN or might become so, and the hybrid hasn't tested any other charge. The valence-band top is the perfect cell's highest level, moved by r²SCAN's step from its k-point to the true top, and the gap of 4.4 eV is HSE06's by our DFT code. These values leave out spin–orbit coupling, which narrows the ground state's gap by 0.53 eV.", "The study in r²SCAN has these doubts. A separate search, for the crystal's doping limits, found this defect lower, with a formation energy at the valence-band top of −0.40 eV at a charge of +5. So which charges are stable isn't settled, nor is any level or energy that this undercuts. The hybrid ran only on its structures, so a level beside a charge of +5 isn't settled here either.", "As the Fermi level rises through the gap, the defect's charge seems to go from +4 to +3, then +1, then −1, then −3. (+4/+3) lies 0.14 eV above the valence-band top and 4.22 eV below the conduction-band bottom. (+3/+1) lies 2.81 eV above the valence-band top and 1.56 eV below the conduction-band bottom. It takes more than one electron at once (negative U), and there the charge +2 lies 0.48 eV higher. (+1/−1) lies 2.85 eV above the valence-band top and 1.51 eV below the conduction-band bottom. It takes more than one electron at once (negative U), and there the charge 0 lies 0.24 eV higher. (−1/−3) lies 3.04 eV above the valence-band top and 1.33 eV below the conduction-band bottom. It takes more than one electron at once (negative U), and there the charge −2 lies 0.30 eV higher.", "Counting from the valence-band top, the study from r²SCAN's energies, in the same gap, has (+4/+3) at 0.37 eV; (+3/+1) at 2.86 eV; (+1/−1) at 2.90 eV; (−1/−3) at 3.18 eV. Not all of that study's levels are settled.", "At a charge of +3, it has 5 O at 2.08 to 2.52 Å, and one Al atom has moved 1.7 Å away from it. At a charge of +4, with one unpaired electron and 73% of the atoms' spin on five O and one Bi, it has 5 O at 2.03 to 2.45 Å, and one Al atom has moved 1.6 Å away from it. At a charge of +1, it has 4 O at 2.24 to 2.30 Å and 1 Bi at 2.69 Å, and one Bi atom has moved 1.3 Å away from it. At a charge of −1, it has 6 O at 2.21 to 2.54 Å, and 2 Bi atoms have moved 0.9 Å away from it. At a charge of −3, it has 6 O at 2.38 Å and 2 Al at 2.82 Å, and 3 Bi atoms have moved 0.8 Å away from it.", "That near the valence-band top, and at so high a charge, (+4/+3) may not lie in the gap at all, given the error of the correction for the cell's size.", "The remaining notes are on the crystal's structure and ground state.", "The ground state's band edges weren't searched for again with spin–orbit coupling, so its gap with that may be too wide.", "Without spin–orbit coupling, a wide gap in r²SCAN of an oxide of Bi is typically within about 10% of the measured edge of absorption."], "on_the_method": {"known_error": "This sort of defect wasn't checked systematically, but donors' levels deeper than 0.1 eV were 0.3 eV from measured ones on average, and anion vacancies' 0.5 eV."}}, "run_times": {"this_property": ["Our DFT code, r²SCAN single point (80 atoms, 3×3×3 k-mesh): 10 s on 16 vCPUs (AMD EPYC).", "Our DFT code, HSE06 single point (80 atoms, 2×2×2 k-mesh): 2.2 min on 32 vCPUs (AMD EPYC).", "Our DFT code, r²SCAN single point with band energies (80 atoms, 3×3×3 k-mesh, bands at 4 k-points): 12 s on 16 vCPUs (AMD EPYC).", "Our DFT code, r²SCAN DFPT Γ-point phonons, permittivity and Born charges with their ground state (80 atoms, 3×3×3 k-mesh, further k-points of its own for the field's response): 4.6 min on 16 vCPUs (AMD EPYC).", "pydefect, finite-size charge corrections, 43 runs: 2 to 3 s each on 4 vCPUs, summing to 94 s.", "Its runs, timed or not, include those on the perfect crystal, and the semilocal search for the defect's structures."]}}